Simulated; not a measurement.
{"formula": "InAl3P4", "space_group": "P-43m", "property": "a dopant's or impurity's charge states, levels and formation energy", "of": {"defect": "Pd on Al's site"}, "series": ["Guests on Al's site in InAl3P4 (P-43m)", "Pd on Al's site in different crystals"], "results": {"r²SCAN": {"method": {"name": "r²SCAN supercell at one k-point, searched from several starting structures in PBEsol, corrected for its size, and set against HSE06's band edges, with the energies of the states that are stable or nearly so from a larger supercell of 96 atoms", "program": "VASP 6.6.1 for the supercells and the alignment of the band edges, and our DFT code for the host's permittivities, gap in HSE06 and competing phases, with our own scripts for the search, the relaxations and the size correction", "known_error": "As it's run here, against 33 measured levels of 4d and 5d metals on a site (21 in Si or Ge), this method was 0.18 eV off on average, or 14% of the gap (35% at worst), and mostly too high, where guessing mid-gap is 26% off. Any that it didn't find in the gap (5) count as at its edge. That passed our mark. The tests of the method as it's run here weren't blind: the calculation, and our rules for which values count, were refined after results on those cases had been seen, though nothing was fitted to them. Formation energies were checked only for 8 interstitial 3d metals in Si, and were 0.43 eV (16%) from measured ones on average, and mostly too low.", "formation_energies": "They are VASP's, all shifted by under 0.01 eV, which is our DFT code's difference from it on single points at a charge of −1, each with its own elements. That is because VASP's PAW files here are lighter."}, "values": {"host_band_gap_in_HSE06_eV": 2.4, "stable_charges": [2, 1, 0, -1, -2], "transition_levels": [{"charges": "+2/+1", "above_valence_band_eV": 0.01, "below_conduction_band_eV": 2.39}, {"charges": "+1/0", "above_valence_band_eV": 0.65, "below_conduction_band_eV": 1.75}, {"charges": "0/-1", "above_valence_band_eV": 1.15, "below_conduction_band_eV": 1.25}, {"charges": "-1/-2", "above_valence_band_eV": 1.93, "below_conduction_band_eV": 0.47}], "formation_energy_with_fermi_level_at_valence_band_top_eV": {"+2": 1.71, "+1": 1.73, "0": 2.38, "-1": 3.52, "-2": 5.45, "-3": 7.99}, "formation_energy_with_fermi_level_in_mid_gap_eV": 2.32, "growth_for_these_energies": {"favours_the_defect": "most", "chemical_potentials_from_elements_at_0_K_eV": {"Pd": -0.79, "Al": -1.14}, "in_equilibrium_with": ["the phases into which the crystal would decompose, in its place", "solid InP from the Materials Project", "solid PdP₂ from the Materials Project", "solid Pd₂In₃ from the Materials Project", "solid AlP from the Materials Project"]}, "unpaired_electrons": {"+2": 1, "+1": 0, "0": 1, "-1": null, "-2": 1}, "capture_of_a_carrier": {"charge_before": 0, "captures": "electron", "zero_phonon_line_eV": 1.25, "relaxation_energy_eV": 0.21, "mean_phonon_energy_meV": 34, "huang_rhys_factor": 6.3, "classical_barrier_to_nonradiative_capture_eV": 1.27, "emission_peak_if_radiative_eV": 1.04, "emission_width_at_300_K_eV": 0.26}}, "bader_charges": {"method": "Bader's partition of r²SCAN's density in our DFT code, on VASP's structures and spins, in units of e. They are usually much smaller than formal charges.", "by_the_cell's_charge": {"+2": {"guest": 0.02, "atom_that_it_replaces": 2.2, "nearest_neighbours": [{"element": "P", "count": 4, "mean_charge": -1.14, "in_the_perfect_crystal": -1.89}]}, "+1": {"guest": 0.01, "atom_that_it_replaces": 2.2, "nearest_neighbours": [{"element": "P", "count": 4, "mean_charge": -1.23, "in_the_perfect_crystal": -1.89}]}, "0": {"guest": 0.01, "atom_that_it_replaces": 2.2, "nearest_neighbours": [{"element": "P", "count": 4, "mean_charge": -1.35, "in_the_perfect_crystal": -1.89}]}, "−1": {"guest": 0.0, "atom_that_it_replaces": 2.2, "nearest_neighbours": [{"element": "P", "count": 4, "mean_charge": -1.46, "in_the_perfect_crystal": -1.89}]}, "−2": {"guest": -0.1, "atom_that_it_replaces": 2.2, "nearest_neighbours": [{"element": "P", "count": 4, "mean_charge": -1.55, "in_the_perfect_crystal": -1.89}]}}}, "second_code": {"method": "Our DFT code repeated the stable states in r²SCAN as single points on VASP's structures and spins, with its own PAW files and its own energies of the elements. It then searched each for a lower electronic state, with the spin free and the atoms held. The structures, the band edges, any change in a larger supercell and any hydrogen-like estimate are taken from the first calculation, so those aren't checked.", "levels_above_valence_band": {"(+2/+1)": {"VASP_eV": 0.01, "dft_eV": 0.01, "difference_as_percent_of_the_gap": 0.0}, "(+1/0)": {"VASP_eV": 0.65, "dft_eV": 0.65, "difference_as_percent_of_the_gap": 0.0}, "(0/−1)": {"VASP_eV": 1.15, "dft_eV": 1.15, "difference_as_percent_of_the_gap": -0.1}, "(−1/−2)": {"VASP_eV": 1.93, "dft_eV": 1.92, "difference_as_percent_of_the_gap": -0.6}}, "formation_energy_from_the_elements_in_mid_gap": {"VASP_eV": 2.68, "dft_eV": 2.68, "difference_as_percent": 0.0}, "search_by_charge": {"+2": "It found no state more than 0.05 eV lower.", "+1": "It found no state more than 0.05 eV lower.", "0": "It found no state more than 0.05 eV lower.", "−1": "It found no state more than 0.05 eV lower.", "−2": "It found no state more than 0.05 eV lower."}}, "g0w0": {"method": "Our DFT code ran G₀W₀ from r²SCAN, without spin–orbit coupling, on the host's own cell, with a k-mesh of 3×3×3, and on the defect's closed shells, with the supercell's 48 sites and one k-point. A closed shell's quasiparticle gives the level with the atoms held, and our own code corrects that for the cell's size, taking its charge as a point. VASP's energy of the relaxation that follows is added where an electron leaves, and subtracted where one arrives. A level that takes several electrons at once is the mean of its steps. These levels weren't converged in the cell's size or checked against measurements, and a d or f level can depend strongly on the functional from which G₀W₀ starts.", "host's_gap_eV": 2.68, "levels": {"(+2/+1)": {"r²SCAN's_level_as_percent_of_HSE06's_gap": 1, "doubt": "Our DFT code warned of this quasiparticle, or it mixes several of r²SCAN's orbitals.", "G₀W₀'s_level_above_its_valence_band_eV": 0.05, "as_percent_of_its_gap": 2, "steps": [{"from_charge": 1, "to_charge": 2, "G₀W₀'s_level_with_the_atoms_held_eV": -0.21, "r²SCAN's_relaxation_energy_eV": 0.08, "change_in_a_larger_supercell_eV": 0.17}]}, "(+1/0)": {"r²SCAN's_level_as_percent_of_HSE06's_gap": 27, "G₀W₀'s_level_above_its_valence_band_eV": 0.67, "as_percent_of_its_gap": 25, "steps": [{"from_charge": 1, "to_charge": 0, "G₀W₀'s_level_with_the_atoms_held_eV": 0.8, "r²SCAN's_relaxation_energy_eV": 0.18, "change_in_a_larger_supercell_eV": 0.05}]}}}}, "HSE06": {"method": {"name": "HSE06 supercell at one k-point, with the atoms relaxed from where r²SCAN left them after a search in PBEsol, and corrected for its size, with r²SCAN's changes of energy in a larger supercell of 96 atoms", "program": "Our DFT code, after the semilocal runs in VASP 6.6.1, with our own scripts for the search, the relaxations and the size correction", "known_error": "As it's run here, against 33 measured levels of 4d and 5d metals on a site (21 in Si or Ge), this method was 0.12 eV off on average, or 10% of the gap (32% at worst), and mostly too high, where guessing mid-gap is 26% off. Any that it didn't find in the gap (6) count as at its edge. That passed our mark. The tests of the method as it's run here weren't blind: the calculation, and our rules for which values count, were refined after results on those cases had been seen, though nothing was fitted to them."}, "values": {"host_band_gap_eV": 2.4, "stable_charges": [1, 0, -1, -2], "transition_levels": [{"charges": "+1/0", "above_valence_band_eV": 0.53, "below_conduction_band_eV": 1.88}, {"charges": "0/-1", "above_valence_band_eV": 1.03, "below_conduction_band_eV": 1.37}, {"charges": "-1/-2", "above_valence_band_eV": 1.83, "below_conduction_band_eV": 0.57}], "capture_of_a_carrier": {"charge_before": 0, "captures": "electron", "zero_phonon_line_eV": 1.37, "relaxation_energy_eV": 0.23, "mean_phonon_energy_meV": 34, "huang_rhys_factor": 6.8, "classical_barrier_to_nonradiative_capture_eV": 1.44, "emission_peak_if_radiative_eV": 1.14, "emission_width_at_300_K_eV": 0.27}}}, "DD-RSH-CAM": {"method": {"name": "DD-RSH-CAM supercell at one k-point, with the atoms relaxed from where r²SCAN left them after a search in PBEsol, and corrected for its size, with r²SCAN's changes of energy in a larger supercell of 96 atoms", "program": "Our DFT code, after the semilocal runs in VASP 6.6.1, with our own scripts for the search, the relaxations and the size correction", "known_error": "As it's run here, against 31 measured levels of 4d and 5d metals on a site (21 in Si or Ge), this method was 0.17 eV off on average, or 13% of the gap (32% at worst), and mostly too high, where guessing mid-gap is 25% off. Any that it didn't find in the gap (6) count as at its edge. That passed our mark. It gave no value for 2 more. The tests of the method as it's run here weren't blind: the calculation, and our rules for which values count, were refined after results on those cases had been seen, though nothing was fitted to them."}, "values": {"host_band_gap_eV": 2.55, "stable_charges": [1, 0, -1, -2], "transition_levels": [{"charges": "+1/0", "above_valence_band_eV": 0.59, "below_conduction_band_eV": 1.95}, {"charges": "0/-1", "above_valence_band_eV": 1.07, "below_conduction_band_eV": 1.48}, {"charges": "-1/-2", "above_valence_band_eV": 1.92, "below_conduction_band_eV": 0.63}], "capture_of_a_carrier": {"charge_before": 0, "captures": "electron", "zero_phonon_line_eV": 1.48, "relaxation_energy_eV": 0.23, "mean_phonon_energy_meV": 34, "huang_rhys_factor": 6.9, "classical_barrier_to_nonradiative_capture_eV": 1.68, "emission_peak_if_radiative_eV": 1.25, "emission_width_at_300_K_eV": 0.28}}}}, "agreement": "The functionals r²SCAN, HSE06 and DD-RSH-CAM agree that this defect can turn positive (a donor level) or negative (an acceptor level), but not on its charges: in r²SCAN it is stable at a charge of +2, +1, 0, −1 and −2; in HSE06 and DD-RSH-CAM at +1, 0, −1 and −2. A level counts here however deep it is, and needn't dope the crystal. Of the levels that can be compared, (0/−1) differs most: r²SCAN, HSE06 and DD-RSH-CAM put it 48%, 43% and 42% of the way up their gaps, and differ by 6% of the gap. These results aren't independent: the hybrids start from r²SCAN's structures and spins, or from each other's, and try no other charge, and r²SCAN takes HSE06's band edges.", "formation_energy_from_the_elements_in_mid_gap": {"about": "The guest comes from its element at 0 K, and any atom that it replaces returns to its own, so no compound limits their chemical potentials. The Fermi level is in the middle of HSE06's gap, and each method has its own lowest charge there. The elements have r²SCAN's structures and magnetic orders in each method, but for weak moments and moves worth under 0.05 eV, and any change that r²SCAN found in a larger supercell is added in each. Unless it's noted otherwise, the r²SCAN and rev-vdW-DF2 values are VASP's, shifted by our DFT code's difference from it on single points in r²SCAN. The HSE06 value comes from the same code and supercells as its levels, with no dispersion forces. The rev-vdW-DF2 value comes from single points in VASP on r²SCAN's structures and spins, at each charge within 0.5 eV of the lowest in r²SCAN. HSE06's and rev-vdW-DF2's formation energies haven't been checked against measurements. The charge in mid-gap is −1 in r²SCAN, −1 in HSE06, 0 in rev-vdW-DF2. HSE06's value rests on elemental Pd, and a hybrid is poorly suited to a metal with partly filled d bands.", "r²SCAN": {"program": "VASP, shifted towards our DFT code", "charge": -1, "energy_eV": 2.68}, "HSE06": {"program": "our DFT code", "charge": -1, "energy_eV": 2.47, "by_charge_with_fermi_level_at_valence_band_top_eV": {"+1": 2.12, "0": 2.64, "−1": 3.67, "−2": 5.5}}, "rev-vdW-DF2": {"program": "VASP, shifted towards our DFT code", "charge": 0, "energy_eV": 2.55}, "agreement": {"on_the_sign": "they agree", "spread_eV": 0.21, "spread_as_percent_of_the_mean_size": 8}}, "explaining_quantities": {"about": "These are for the first supercell, and the charges that came out stable, except those whose energy is only an estimate. Each functional relaxes from the last one's structure, and stops once it's predicted to gain under 8 meV more (16 in r²SCAN, after its first step), so distances may be a few hundredths of an Å off its own minimum, or still the last one's. One k-point can split bonds that should be equal, by as much as 6% for a soft centre in a narrow gap, and so a splitting of that size doesn't show a real distortion. A guest's move off its site may be false too. Orbitals are Kohn–Sham ones at the supercell's one k-point, which misses the band edges, and count from that functional's own valence-band top with no correction for the cell's charge, so they aren't transition levels. The nearest atoms needn't all be bonded.", "host_band_edges_on_r²SCAN's_structure_with_the_mean_potentials_aligned": {"r²SCAN": {"valence_band_top_eV": 0.0, "conduction_band_bottom_eV": 2.06}, "HSE06": {"valence_band_top_eV": -0.28, "conduction_band_bottom_eV": 2.12}}, "host_static_permittivity_in_r²SCAN_principal_values": [10.2, 10.2, 10.2], "r²SCAN": {"moments_and_shares": "within VASP's atomic spheres", "nearest_atoms_of_the_replaced_atom_Å": {"P": [2.38, 2.38, 2.38, 2.38]}, "by_charge": {"+2": {"nearest_atoms_Å": {"P": [2.34, 2.35, 2.35, 2.35]}, "guest_off_its_site_Å": 0.02, "largest_move_of_a_host_atom_Å": 0.14, "the_cell's_moment_μB": 1, "moment_on_the_guest_μB": 0.19, "highest_filled_orbital": {"eV": -0.26, "percent_on_the_guest": 22}, "lowest_empty_orbital": {"eV": -0.04, "percent_on_the_guest": 31}}, "+1": {"nearest_atoms_Å": {"P": [2.35, 2.36, 2.37, 2.37]}, "guest_off_its_site_Å": 0.07, "largest_move_of_a_host_atom_Å": 0.17, "the_cell's_moment_μB": 0, "highest_filled_orbital": {"eV": -0.08, "percent_on_the_guest": 31}, "lowest_empty_orbital": {"eV": 0.52, "percent_on_the_guest": 40}}, "0": {"nearest_atoms_Å": {"P": [2.35, 2.35, 2.39, 2.4]}, "guest_off_its_site_Å": 0.13, "largest_move_of_a_host_atom_Å": 0.18, "the_cell's_moment_μB": 1, "moment_on_the_guest_μB": 0.28, "highest_filled_orbital": {"eV": 0.4, "percent_on_the_guest": 40}, "lowest_empty_orbital": {"eV": 0.82, "percent_on_the_guest": 44}}, "-1": {"is_settled": false, "nearest_atoms_Å": {"P": [2.39, 2.39, 2.4, 2.4]}, "guest_off_its_site_Å": 0.04, "largest_move_of_a_host_atom_Å": 0.1, "the_cell's_moment_μB": 2, "moment_on_the_guest_μB": 0.64, "highest_filled_orbital": {"eV": 0.69, "percent_on_the_guest": 44}, "lowest_empty_orbital": {"eV": 1.25, "percent_on_the_guest": 53}}, "-2": {"nearest_atoms_Å": {"P": [2.38, 2.38, 2.39, 2.39]}, "guest_off_its_site_Å": 0.01, "largest_move_of_a_host_atom_Å": 0.1, "the_cell's_moment_μB": 1, "moment_on_the_guest_μB": 0.37, "highest_filled_orbital": {"eV": 1.21, "percent_on_the_guest": 56}, "lowest_empty_orbital": {"eV": 1.63, "percent_on_the_guest": 57}}}}, "HSE06": {"moments_and_shares": "Hirshfeld's and Voronoi's, in our DFT code", "nearest_atoms_of_the_replaced_atom_Å": {"P": [2.38, 2.38, 2.38, 2.38]}, "by_charge": {"+1": {"nearest_atoms_Å": {"P": [2.35, 2.36, 2.36, 2.37]}, "guest_off_its_site_Å": 0.07, "largest_move_of_a_host_atom_Å": 0.2, "the_cell's_moment_μB": 0, "highest_filled_orbital": {"eV": -0.19, "percent_on_the_guest": 12}, "lowest_empty_orbital": {"eV": 0.94, "percent_on_the_guest": 24}}, "0": {"nearest_atoms_Å": {"P": [2.35, 2.35, 2.39, 2.4]}, "guest_off_its_site_Å": 0.14, "largest_move_of_a_host_atom_Å": 0.2, "the_cell's_moment_μB": 1, "moment_on_the_guest_μB": 0.3, "highest_filled_orbital": {"eV": 0.31, "percent_on_the_guest": 20}, "lowest_empty_orbital": {"eV": 1.23, "percent_on_the_guest": 28}}, "-1": {"nearest_atoms_Å": {"P": [2.39, 2.39, 2.4, 2.4]}, "guest_off_its_site_Å": 0.03, "largest_move_of_a_host_atom_Å": 0.11, "the_cell's_moment_μB": 2, "moment_on_the_guest_μB": 0.73, "highest_filled_orbital": {"eV": 0.58, "percent_on_the_guest": 23}, "lowest_empty_orbital": {"eV": 1.72, "percent_on_the_guest": 33}}, "-2": {"nearest_atoms_Å": {"P": [2.38, 2.39, 2.39, 2.4]}, "guest_off_its_site_Å": 0.01, "largest_move_of_a_host_atom_Å": 0.11, "the_cell's_moment_μB": 1, "moment_on_the_guest_μB": 0.44, "highest_filled_orbital": {"eV": 1.07, "percent_on_the_guest": 31}, "lowest_empty_orbital": {"eV": 2.19, "percent_on_the_guest": 37}}}}, "DD-RSH-CAM": {"moments_and_shares": "Hirshfeld's and Voronoi's, in our DFT code", "nearest_atoms_of_the_replaced_atom_Å": {"P": [2.38, 2.38, 2.38, 2.38]}, "by_charge": {"+1": {"nearest_atoms_Å": {"P": [2.35, 2.36, 2.36, 2.36]}, "guest_off_its_site_Å": 0.08, "largest_move_of_a_host_atom_Å": 0.2, "the_cell's_moment_μB": 0, "highest_filled_orbital": {"eV": -0.22, "percent_on_the_guest": 10}, "lowest_empty_orbital": {"eV": 1.15, "percent_on_the_guest": 23}}, "0": {"nearest_atoms_Å": {"P": [2.35, 2.35, 2.4, 2.4]}, "guest_off_its_site_Å": 0.16, "largest_move_of_a_host_atom_Å": 0.2, "the_cell's_moment_μB": 1, "moment_on_the_guest_μB": 0.32, "highest_filled_orbital": {"eV": 0.26, "percent_on_the_guest": 17}, "lowest_empty_orbital": {"eV": 1.46, "percent_on_the_guest": 26}}, "-1": {"nearest_atoms_Å": {"P": [2.4, 2.4, 2.41, 2.41]}, "guest_off_its_site_Å": 0.04, "largest_move_of_a_host_atom_Å": 0.11, "the_cell's_moment_μB": 2, "moment_on_the_guest_μB": 0.8, "highest_filled_orbital": {"eV": 0.47, "percent_on_the_guest": 18}, "lowest_empty_orbital": {"eV": 2.0, "percent_on_the_guest": 34}}, "-2": {"nearest_atoms_Å": {"P": [2.39, 2.4, 2.4, 2.41]}, "guest_off_its_site_Å": 0.01, "largest_move_of_a_host_atom_Å": 0.11, "the_cell's_moment_μB": 1, "moment_on_the_guest_μB": 0.51, "highest_filled_orbital": {"eV": 0.98, "percent_on_the_guest": 27}, "lowest_empty_orbital": {"eV": 2.57, "percent_on_the_guest": 38}}}}}, "structure": {"host": {"relaxed_in": "r²SCAN", "relaxed_by": "our DFT code", "cell": {"a": 5.579}, "sites": [["In", "1a", 0, 0, 0], ["Al", "3c", 0, 0.5, 0.5], ["P", "4e", 0.261, 0.261, 0.261]], "starting_structure": "an ordered model of a disordered alloy, made by putting other elements into a structure from the Materials Project or the Crystallography Open Database and relaxing it with the learned potential PET-OMat"}, "defect_in_r²SCAN": {"supercell_vectors_Å": [[-5.579, -5.579, 5.579], [-5.579, 5.579, 5.579], [-5.579, 0.0, -11.159]], "the_16_nearest_atoms_from_the_guest_by_charge_Å": {"+2": [["P", 1.53, 1.27, 1.23], ["P", 1.54, -1.23, -1.28], ["P", -1.53, 1.28, -1.24], ["P", -1.54, -1.24, 1.28], ["In", 0.06, -2.7, 2.71], ["In", -0.05, -2.7, -2.72], ["In", 0.02, 2.76, 2.73], ["In", -0.01, 2.75, -2.75], ["Al", -2.86, -2.77, -0.04], ["Al", 2.87, -2.77, 0.03], ["Al", -2.85, -0.03, -2.8], ["Al", 2.86, -0.04, 2.79], ["Al", -2.85, 0.07, 2.81], ["Al", -2.84, 2.84, 0.07], ["Al", 2.86, 0.07, -2.82], ["Al", 2.85, 2.84, -0.08]], "+1": [["P", 1.59, -1.17, -1.28], ["P", -1.58, -1.17, 1.3], ["P", 1.55, 1.31, 1.22], ["P", -1.55, 1.32, -1.21], ["In", -0.03, -2.62, -2.68], ["In", 0.05, -2.62, 2.68], ["In", -0.03, 2.77, -2.7], ["In", 0.04, 2.77, 2.7], ["Al", -2.88, -2.71, 0.0], ["Al", 2.89, -2.72, 0.01], ["Al", -2.86, 0.03, -2.76], ["Al", 2.87, 0.02, 2.77], ["Al", 2.89, 0.11, -2.81], ["Al", -2.88, 0.11, 2.82], ["Al", 2.85, 2.87, -0.07], ["Al", -2.85, 2.87, 0.08]], "0": [["P", -1.58, -1.08, 1.37], ["P", 1.58, -1.09, -1.36], ["P", -1.5, 1.35, -1.28], ["P", 1.51, 1.34, 1.29], ["In", 0.01, -2.56, 2.72], ["In", 0.0, -2.56, -2.72], ["Al", -2.83, -2.6, 0.01], ["Al", 2.84, -2.6, 0.0], ["In", -0.02, 2.83, -2.73], ["In", 0.04, 2.83, 2.73], ["Al", -2.84, 0.11, -2.8], ["Al", 2.84, 0.11, 2.81], ["Al", -2.8, 2.88, 0.03], ["Al", 2.8, 2.87, -0.03], ["Al", -2.89, 0.15, 2.86], ["Al", 2.9, 0.15, -2.85]], "-1, not settled": [["P", 1.54, -1.27, -1.31], ["P", -1.54, -1.27, 1.32], ["P", 1.53, 1.33, 1.29], ["P", -1.52, 1.34, -1.29], ["In", 0.02, -2.69, -2.72], ["In", -0.01, -2.7, 2.72], ["In", 0.04, 2.76, 2.72], ["In", -0.03, 2.76, -2.72], ["Al", -2.83, -2.75, 0.04], ["Al", -2.82, 0.05, -2.77], ["Al", 2.84, -2.75, -0.03], ["Al", 2.82, 0.04, 2.77], ["Al", 2.84, 0.02, -2.78], ["Al", -2.83, 0.02, 2.79], ["Al", -2.81, 2.82, 0.01], ["Al", 2.81, 2.82, -0.01]], "-2": [["P", -1.5, -1.25, 1.36], ["P", 1.5, -1.26, -1.36], ["P", -1.5, 1.27, -1.36], ["P", 1.51, 1.26, 1.36], ["In", 0.04, 2.72, 2.75], ["In", -0.03, 2.72, -2.75], ["In", -0.05, -2.72, 2.75], ["In", 0.05, -2.72, -2.75], ["Al", -2.78, -2.72, 0.04], ["Al", -2.77, 2.73, -0.03], ["Al", 2.77, 2.73, 0.04], ["Al", 2.78, -2.72, -0.04], ["Al", -2.81, 0.04, -2.82], ["Al", 2.81, 0.04, 2.82], ["Al", 2.83, -0.04, -2.81], ["Al", -2.83, -0.04, 2.81]]}}}, "notes": {"on all the methods": ["Charges from +3 to −3 were calculated, in a supercell of 48 atoms whose images lie 9.7 Å apart. There, at one mean-value k-point, away from Γ, VASP relaxed 50 defect structures with PBEsol, and then, with r²SCAN, the best at each charge that the defect held. A relaxation stops, often at its first step in the second functional, once it is predicted to gain under 4 meV more in the first or 8 meV in the second (16 after its first step), and that gain is counted. One that runs out of steps may have up to 50 meV left. The size correction (after Kumagai and Oba) uses a static permittivity of 10.2. Of the structures in PBEsol, 24 began from random distortions, at charges of +2, +1, 0, −1, −2 and −3. Where PBEsol left other forms near the best there, the lowest few were relaxed in r²SCAN too. That stage found no clearly lower state that is counted.", "Only the nearest neighbours are listed, so longer bonds may be left out.", "Every value leaves out spin–orbit coupling, which in r²SCAN narrows the host's gap by 0.04 eV (2%).", "The host was relaxed with its symmetry kept. On a coarser k-mesh that both codes took, VASP's gap with the supercell's PAW files differs from our DFT code's in HSE06 by +0.001 eV (+0.1%), and in DD-RSH-CAM by +0.004 eV (+0.1%).", "DD-RSH-CAM's share of exact exchange comes from the electronic permittivity in r²SCAN, and wasn't made self-consistent. Fitted to the screening in the random-phase approximation on r²SCAN's bands, its inverse range is 1.23 Å⁻¹.", "The search can still miss a lower structure. In 91 settled defects of a random sample, twelve further random starting structures at each charge that they held lowered the least energy at some Fermi level by over 0.1 eV in 11, in r²SCAN's first supercell. The median of those falls was 0.4 eV (17% of the gap), and the largest 1.9 eV. Counting unstable charges too, 27 of 424 states fell by over 0.1 eV. This record's values include no such further random structures.", "To scale any error here, 0.1 eV is 4.2% of this crystal's gap in HSE06. The tests and other runs of ours that the methods' notes cite mostly used earlier builds of the programs."], "on r²SCAN": ["Aligned by the mean electrostatic potential, HSE06's valence-band top lies 0.28 eV below r²SCAN's, and its conduction-band bottom 0.06 eV above r²SCAN's, whose gap is 2.06 eV with the supercell's settings. Unless it is said below, a deep level stays put while those edges move, so its depth changes by that edge's shift.", "With r²SCAN, VASP also relaxed the states that are stable or nearly so in a larger supercell, of 96 atoms whose images lie 13.7 Å apart, and corrected them likewise. That changed their energies by −0.23 eV at +2, −0.05 eV at +1, 0.00 eV at 0, −0.01 eV at −1, 0.00 eV at −2 and −0.03 eV at −3. The results include those changes, while the structures and the relaxation that follows a capture are the first cell's. Any other charge takes the change of the nearest one that was repeated. Counting from the valence-band top, the first cell alone gave (+1/0) at 0.60 eV; (0/−1) at 1.16 eV; (−1/−2) at 1.92 eV. A still larger cell might move (+2/+1) by up to as much again, either way.", "At a charge of −1, with two unpaired electrons and 52% of the atoms' spin on one Pd, it has 4 P at 2.39 Å, where Al had 4 P at 2.38 Å. At a charge of −2, with one unpaired electron and 58% of the atoms' spin on one Pd, it has 4 P at 2.39 Å, where Al had 4 P at 2.38 Å. At a charge of 0, with one unpaired electron and 45% of the atoms' spin on one Pd, it has 4 P at 2.35 to 2.40 Å, where Al had 4 P at 2.38 Å. At a charge of +1, it has 4 P at 2.36 Å, where Al had 4 P at 2.38 Å. At a charge of +2, with one unpaired electron and 32% of the atoms' spin on one Pd, it has 4 P at 2.35 Å, where Al had 4 P at 2.38 Å.", "These energies put the crystal 12 meV per atom above its competing phases of other formulas, which is within the functional's error, so it is taken as level with them, which narrows the chemical potentials' range or fixes them.", "At a charge of 0 the defect can capture an electron from the conduction-band bottom, which frees 1.25 eV. The atoms then move, by 2.2 amu^½ Å in mass-weighted distance, and give 0.21 eV to phonons, so the emission peaks at 1.04 eV. Of that relaxation, 0.06 eV is the correction for the cell's size, mostly for the ions' polarisation beyond it. The motion and its forces are only those within the cell. By the forces that set off that motion, the phonons' mean energy is 34 meV, and so the Huang–Rhys factor is 6.3. That makes the band 0.20 eV wide at half its height in the cold, and 0.26 eV at 300 K. The two states' parabolas cross 1.3 eV up, which is the classical barrier to capture without light. Any error in HSE06's gap passes into these energies. Stiff modes rule the phonons' mean energy, so the Huang–Rhys factor is a lower bound. This isn't the light of a transition within Pd's own d or f shells, which wasn't calculated. In our tests of an earlier version of this method in GaN, emission peaks were 0.15 to 0.9 eV too low, or 4 to 26% of its gap.", "Where Pd has a partly filled d or f shell, its levels are less sure, since r²SCAN misplaces such a shell. The spin isn't settled, since in the first supercell, with no unpaired electrons the charge of −1 lies only about 0.04 eV higher than with two. That near the valence-band top, and at so high a charge, (+2/+1) may not lie in the gap at all, given the error of the correction for the cell's size.", "These numbers aren't settled, and are only for information. With the Fermi level at the valence-band top, the formation energy came out at 2.25 eV at a charge of +3.", "The size correction reaches 1.5 eV in the first supercell, so the energy at a charge of −3 is less sure. The level (+2/+1) lies inside r²SCAN's own valence band, and would leave the gap if it moved with that edge to HSE06's. HSE06 often makes so wide a gap too narrow, by a few tenths of an eV or, in the widest, by over 2 eV, so levels may lie further from one edge or both than is given, and one just inside the true gap may be missed. The edges' error also passes into the formation energies of charged states, and of those with a shallow or localised carrier.", "The chemical potentials rest on energies at 0 K in r²SCAN, by our DFT code, of the elements, the host and any competing phases, each relaxed within its symmetry and searched for lower magnetic states in small cells. Those phases were picked from lists of known and predicted crystals by earlier calculations and learned potentials' estimates, so one may have been missed. Unmeasured cells that seem to be only the host with a little of the guest weren't counted."], "on HSE06": ["Our DFT code then relaxed the perfect cell and ten of the defect's structures in HSE06, on the same lattice. The perfect cell's atoms moved by up to 0.01 Å, which gained 0.00 eV, and the defect's structures were given the same moves beforehand. The valence-band top and the gap of 2.40 eV are HSE06's by our DFT code for the crystal's own cell, whose atoms were relaxed likewise, but on a k-mesh and with its symmetry kept. That hardly changed the gap.", "At each structure's end our DFT code searched for a lower electronic state, with the net spin free. The atoms were held in that search, so it can miss a state that is lower only once they have moved. For the states that count it found none more than 0.03 eV lower.", "With r²SCAN, VASP also relaxed the states that are stable or nearly so in a larger supercell, of 96 atoms whose images lie 13.7 Å apart, and corrected them likewise. That changed their energies by −0.23 eV at +2, −0.05 eV at +1, 0.00 eV at 0, −0.01 eV at −1, 0.00 eV at −2 and −0.03 eV at −3. HSE06 wasn't run in that cell, and its energies at those charges are given the same changes. A still larger cell might move a level by up to as much again, either way. Any other charge takes the change of the nearest one that was repeated.", "As the Fermi level rises through the gap, the defect's charge goes from +1 to 0, then −1, then −2. (+1/0) lies 0.53 eV above the valence-band top and 1.88 eV below the conduction-band bottom. (0/−1) lies 1.03 eV above the valence-band top and 1.37 eV below the conduction-band bottom. (−1/−2) lies 1.83 eV above the valence-band top and 0.57 eV below the conduction-band bottom.", "Counting from the valence-band top, the study from r²SCAN's energies, in the same gap, has (+2/+1) at 0.01 eV; (+1/0) at 0.65 eV; (0/−1) at 1.15 eV; (−1/−2) at 1.93 eV.", "At a charge of −1, with two unpaired electrons and 37% of the atoms' spin on one Pd, it has 4 P at 2.39 Å, where Al had 4 P at 2.38 Å. At a charge of 0, with one unpaired electron and 58% of the atoms' spin on one Pd and two P, it has 4 P at 2.35 to 2.40 Å, where Al had 4 P at 2.38 Å. At a charge of −2, with one unpaired electron and 44% of the atoms' spin on one Pd, it has 4 P at 2.39 Å, where Al had 4 P at 2.38 Å. At a charge of +1, it has 4 P at 2.36 Å, where Al had 4 P at 2.38 Å.", "The defect's own relaxation in HSE06 gained 0.01 eV at +3, 0.01 eV at +2, 0.01 eV at +1, 0.01 eV at 0, 0.00 eV at −1, 0.01 eV at −2 and 0.01 eV at −3.", "At a charge of 0 the defect can capture an electron from the conduction-band bottom, which frees 1.37 eV. The atoms then move, by 2.4 amu^½ Å in mass-weighted distance, and give 0.23 eV to phonons, so the emission peaks at 1.14 eV. Of that relaxation, 0.06 eV is the correction for the cell's size, mostly for the ions' polarisation beyond it. The motion and its forces are only those within the cell. By the forces that set off that motion, the phonons' mean energy is 34 meV, and so the Huang–Rhys factor is 6.8. That makes the band 0.21 eV wide at half its height in the cold, and 0.27 eV at 300 K. The two states' parabolas cross 1.4 eV up, which is the classical barrier to capture without light. Any error in HSE06's gap passes into these energies. Stiff modes rule the phonons' mean energy, so the Huang–Rhys factor is a lower bound. This isn't the light of a transition within Pd's own d or f shells, which wasn't calculated. This hybrid's light, as it's calculated here, wasn't checked against measurement.", "Where Pd has a partly filled d or f shell, its levels are less sure, since its starting structures and spins come from semilocal functionals, and a hybrid too can misplace such a shell.", "HSE06 often makes so wide a gap too narrow, by a few tenths of an eV or, in the widest, by over 2 eV, so levels may lie further from one edge or both than is given, and one just inside the true gap may be missed."], "on DD-RSH-CAM": ["Our DFT code then relaxed the perfect cell and ten of the defect's structures in DD-RSH-CAM, on the same lattice. The perfect cell's atoms hardly moved. The valence-band top and the gap of 2.55 eV are DD-RSH-CAM's by our DFT code for the crystal's own cell, whose atoms were relaxed likewise, but on a k-mesh and with its symmetry kept. That hardly changed the gap. DD-RSH-CAM's share of exact exchange falls from 100% at short range to 13% at long range, which is the inverse of the crystal's electronic permittivity, and is half way between at 0.4 Å.", "At each structure's end our DFT code searched for a lower electronic state, with the net spin free. The atoms were held in that search, so it can miss a state that is lower only once they have moved. For the states that count it found none more than 0.03 eV lower.", "With r²SCAN, VASP also relaxed the states that are stable or nearly so in a larger supercell, of 96 atoms whose images lie 13.7 Å apart, and corrected them likewise. That changed their energies by −0.23 eV at +2, −0.05 eV at +1, 0.00 eV at 0, −0.01 eV at −1, 0.00 eV at −2 and −0.03 eV at −3. DD-RSH-CAM wasn't run in that cell, and its energies at those charges are given the same changes. A still larger cell might move a level by up to as much again, either way. Any other charge takes the change of the nearest one that was repeated.", "As the Fermi level rises through the gap, the defect's charge goes from +1 to 0, then −1, then −2. (+1/0) lies 0.59 eV above the valence-band top and 1.95 eV below the conduction-band bottom. (0/−1) lies 1.07 eV above the valence-band top and 1.48 eV below the conduction-band bottom. (−1/−2) lies 1.92 eV above the valence-band top and 0.63 eV below the conduction-band bottom.", "Counting from the valence-band top, the study from r²SCAN's energies, in HSE06's gap of 2.4 eV, has (+2/+1) at 0.01 eV; (+1/0) at 0.65 eV; (0/−1) at 1.15 eV; (−1/−2) at 1.93 eV. That puts (+2/+1) 2.39 eV, (+1/0) 1.75 eV, (0/−1) 1.25 eV and (−1/−2) 0.47 eV below HSE06's conduction-band bottom.", "At a charge of −1, with two unpaired electrons and 40% of the atoms' spin on one Pd, it has 4 P at 2.40 Å, where Al had 4 P at 2.38 Å. At a charge of 0, with one unpaired electron and 60% of the atoms' spin on one Pd and two P, it has 4 P at 2.35 to 2.40 Å, where Al had 4 P at 2.38 Å. At a charge of −2, with one unpaired electron and 51% of the atoms' spin on one Pd, it has 4 P at 2.40 Å, where Al had 4 P at 2.38 Å. At a charge of +1, it has 4 P at 2.36 Å, where Al had 4 P at 2.38 Å.", "The defect's own relaxation in DD-RSH-CAM gained 0.01 eV at +3, 0.01 eV at +2, 0.01 eV at +1, 0.01 eV at 0, 0.00 eV at −1, 0.01 eV at −2 and 0.01 eV at −3.", "At a charge of 0 the defect can capture an electron from the conduction-band bottom, which frees 1.48 eV. The atoms then move, by 2.5 amu^½ Å in mass-weighted distance, and give 0.23 eV to phonons, so the emission peaks at 1.25 eV. Of that relaxation, 0.06 eV is the correction for the cell's size, mostly for the ions' polarisation beyond it. The motion and its forces are only those within the cell. By the forces that set off that motion, the phonons' mean energy is 34 meV, and so the Huang–Rhys factor is 6.9. That makes the band 0.21 eV wide at half its height in the cold, and 0.28 eV at 300 K. The two states' parabolas cross 1.7 eV up, which is the classical barrier to capture without light. Any error in DD-RSH-CAM's gap passes into these energies. Stiff modes rule the phonons' mean energy, so the Huang–Rhys factor is a lower bound. This isn't the light of a transition within Pd's own d or f shells, which wasn't calculated. This hybrid's light, as it's calculated here, wasn't checked against measurement.", "Where Pd has a partly filled d or f shell, its levels are less sure, since its starting structures and spins come from semilocal functionals, and a hybrid too can misplace such a shell."]}, "run_times": ["HSE06 single point, with a search for lower states, in our DFT code, 2 runs (48 atoms): 131 to 208 s each on 8 vCPUs (AMD EPYC, Intel Xeon).", "HSE06 relaxation, with a search for lower states, in our DFT code, 11 runs (48 atoms): 115 to 1,047 s each on 8 vCPUs (AMD EPYC, Intel Xeon).", "HSE06 band edges of the host in our DFT code, 2 runs (8 atoms): 6 to 10 s each on 16 vCPUs (AMD EPYC, Intel Xeon).", "HSE06 relaxation of the host's own cell in our DFT code (8 atoms): 13 s on 8 vCPUs (AMD EPYC).", "DD-RSH-CAM single point, with a search for lower states, in our DFT code, 2 runs (48 atoms): 215 to 297 s each on 8 vCPUs (AMD EPYC, Intel Xeon).", "DD-RSH-CAM relaxation, with a search for lower states, in our DFT code, 11 runs (48 atoms): 64 to 1,804 s each on 8 vCPUs (AMD EPYC, Intel Xeon).", "DD-RSH-CAM band edges of the host in our DFT code, 2 runs (8 atoms): 11 to 21 s each on 16 vCPUs (Intel Xeon).", "DD-RSH-CAM relaxation of the host's own cell in our DFT code (8 atoms): 36 s on 8 vCPUs (Intel Xeon).", "HSE06 single point of a reference in our DFT code, 2 runs (1 atoms): 7 to 12 s each on 8 vCPUs (AMD EPYC).", "r²SCAN single point, with a search for lower states, in our DFT code, 6 runs (48 atoms): 48 to 99 s each on 8 vCPUs (AMD EPYC, Intel Xeon).", "r²SCAN single point of a reference in our DFT code, 2 runs (1 atoms): 2 to 3 s each on 8 vCPUs (AMD EPYC).", "G₀W₀ of the host in our DFT code (8 atoms): 17 s on 16 vCPUs (AMD EPYC).", "G₀W₀ of a doped supercell in our DFT code (48 atoms): 34 s on 16 vCPUs (AMD EPYC)."]}